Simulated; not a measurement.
{"formula": "Ba3SrO4", "space_group": "Cmmm", "property": "surface energy and band edges", "of": {"face": "(1 3 0)", "termination": "half a plane of Ba, with O at 0.76 Å beneath it as cut"}, "method": {"name": "r²SCAN on a slab, with HSE06 for the band edges that are marked so", "program": "dft", "known_error": "In our tests on ten faces, ionisation energies were on average 0.4 eV off in HSE06 and 0.8 in r²SCAN, and up to 1.1 and 1.7 too low (MgO), and seven faces' affinities 0.3 and 0.4 eV off on average, and up to 0.9 and 1.2; the surface energy is untested."}, "notes": ["The cut leaves half of one plane on each side, and a face that ends in a whole plane can have very different values.", "The cut breaks 16.2 Ba–O (2.73 to 2.79 Å) and 4.1 Sr–O (2.66 Å) bonds per nm², for the two new faces together.", "The slab is bare and stoichiometric. A learned potential (PET-OMat) chose its cut and starting positions, from which r²SCAN relaxed it, with its middle held. A reconstruction may have been missed.", "The remaining notes are on the crystal's structure and ground state.", "The gap in r²SCAN is typically 20 to 30% too narrow, by our tests."], "structure": {"cell": {"a": 7.719, "b": 10.903, "c": 3.853}, "sites": [["Ba", "2a", 0, 0, 0], ["Ba", "4f", 0.25, 0.25, 0.5], ["Sr", "2b", 0.5, 0, 0], ["O", "4h", 0.2595, 0, 0.5], ["O", "4i", 0, 0.2559, 0]], "relaxed_in": "r²SCAN", "starting_structure": "a calculated one from the Alexandria database", "slab": {"atoms": 96, "thickness_A": 19.7, "surface_cell": {"a": 7.71, "b": 12.8, "gamma": 90.0}}}, "values": {"surface_energy_J_per_m2": 0.67, "ionisation_energy_eV": 2.56, "electron_affinity_eV": 0.12, "ionisation_energy_hse06_eV": 3.13, "electron_affinity_hse06_eV": -0.26, "tensile_surface_stress_averaged_over_directions_N_per_m": 0.6, "outer_atoms_move_out_from_slab_middle_A": {"Ba": {"least": -0.04, "greatest": 0.07}}}, "ground_state": {"method": "r²SCAN", "program": "dft", "energy_above_hull_meV_per_atom": 24, "magnetic_order": "none"}, "notes_on_the_results": {"notes": ["Another cut of this face gives 0.73 J/m²."]}, "run_times": {"this_property": ["The learned potential PET-OMat, first guess at the structure, which DFT may not use (8 atoms): 14 s on 4 vCPUs (Intel Xeon).", "The learned potential PET-OMat, screening and relaxations of candidate slabs, 3 runs (at most 128 atoms): from 28 s (1 face) to 2.3 min (13 faces) on 16 vCPUs, summing to 3.7 min.", "r²SCAN relaxation in a fixed cell, 8 runs (cell with vacuum): from 14 s (32 atoms, 9 k-points, 5 steps) to 2.2 min (96 atoms, 6 k-points, 6 steps) on 16 vCPUs, summing to 8.0 min.", "r²SCAN single point, 9 runs: from 6 s (8 atoms, 81 k-points) to 54 s (32 atoms, 18 k-points, cell with vacuum) on 4 vCPUs (AMD EPYC), summing to 4.2 min.", "r²SCAN single point, 7 runs (cell with vacuum): from 14 s (64 atoms, 2 k-points) to 68 s (96 atoms, 6 k-points) on 16 vCPUs, summing to 4.5 min.", "r²SCAN single point with band energies, 4 runs (cell with vacuum): from 33 s (48 atoms, 9 k-points, bands at 13 k-points) to 3.0 min (96 atoms, 6 k-points, bands at 14 k-points) on 16 vCPUs, summing to 7.2 min.", "r²SCAN single point with band energies, 2 runs (8 atoms, 54 k-points, bands at 1 k-point): 7 to 8 s each on 4 vCPUs (AMD EPYC).", "HSE06 single point with band energies (8 atoms, 54 k-points, bands at 1 k-point): 13 s on 16 vCPUs (AMD EPYC).", "HSE06 single point, 2 runs (cell with vacuum): 4.0 min (24 atoms, 8 k-points) and 7.5 min (32 atoms, 4 k-points) on 16 vCPUs (AMD EPYC).", "HSE06 single point, 2 runs (64 atoms, 2 k-points, cell with vacuum): 10 to 11 min each on 32 vCPUs (AMD EPYC).", "Together these used 21 vCPU-hours.", "These runs were for 4 cuts of its faces together."]}}